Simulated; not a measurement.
{"material": "amorphous Al₈₅Si₁₅ oxynitride with 50% N", "nominal_atomic_percent": {"Al": 37.61, "N": 27.88, "O": 27.88, "Si": 6.64}, "how_its_cells_were_made": "The learned potential PET-MAD-S 1.6 cooled 6 melts of about 103 atoms (starting temperature 3500 to 3700 K) at 76 to 81 K/ps, with its pressure corrected to DFT's, to 45% of their starting temperature, and then to 300 K in a few ps. VASP, in r²SCAN+rVV10 without spin, then relaxed each glass's atoms and volume at 0 K. Springs kept the hot anions from pairing. So fast a quench leaves more disorder than a real glass has, and the composition may really crystallise or unmix.", "cell": "Number 6 of 6. One cell's values scatter about the glass's.", "atoms_in_the_cell": {"Al": 39, "N": 29, "O": 29, "Si": 7}, "structure": {"method": "A learned potential's quench, last relaxed in r²SCAN+rVV10 by our DFT code.", "cubic_cell_side_angstrom": 10.433, "positions_angstrom": {"Al": [[0.15, 1.46, 8.39], [1.63, 3.69, 6.84], [2.95, 8.21, 2.78], [8.84, 9.45, 9.88], [9.77, 1.48, 0.82], [2.73, 5.49, 4.03], [6.49, 8.59, 1.48], [4.74, 8.02, 5.36], [6.57, 2.95, 6.83], [7.55, 3.73, 3.79], [3.6, 8.97, 8.14], [0.59, 7.02, 1.27], [6.9, 5.04, 8.96], [5.43, 5.89, 4.09], [5.83, 0.17, 6.83], [0.46, 7.82, 4.38], [7.01, 5.64, 6.43], [9.75, 10.36, 5.6], [9.91, 5.29, 5.22], [4.17, 4.67, 8.36], [9.1, 4.72, 0.43], [7.82, 8.09, 4.69], [6.97, 1.09, 1.72], [2.17, 6.67, 6.71], [5.41, 0.63, 4.13], [9.33, 6.84, 8.1], [8.45, 6.45, 2.8], [3.97, 10.33, 1.73], [4.88, 3.25, 2.98], [0.96, 3.49, 2.03], [1.26, 0.44, 2.88], [3.38, 1.66, 8.01], [0.53, 8.94, 7.58], [3.04, 4.85, 0.86], [3.91, 7.25, 0.05], [1.55, 9.37, 0.19], [4.08, 2.68, 5.24], [5.03, 2.63, 0.1], [1.27, 5.91, 9.02]], "N": [[9.3, 6.84, 4.41], [2.0, 6.37, 0.22], [4.28, 4.37, 4.39], [8.92, 5.41, 6.81], [1.02, 2.17, 3.29], [8.64, 0.4, 1.76], [5.58, 1.75, 5.74], [7.16, 8.84, 10.23], [5.71, 10.23, 2.34], [1.87, 1.61, 8.96], [4.74, 7.96, 9.07], [4.8, 4.07, 1.39], [3.97, 7.08, 3.85], [10.21, 8.7, 0.75], [6.65, 1.89, 0.12], [6.35, 6.98, 5.32], [3.21, 8.77, 0.99], [9.89, 5.34, 9.26], [5.78, 4.66, 7.52], [0.87, 4.06, 5.28], [9.16, 0.97, 9.51], [7.97, 3.43, 8.48], [9.88, 3.24, 1.05], [2.49, 5.07, 7.71], [6.86, 5.32, 2.94], [7.94, 8.24, 2.66], [1.18, 0.66, 0.98], [0.76, 7.11, 7.71], [7.28, 5.07, 0.26]], "O": [[2.89, 2.47, 6.51], [3.44, 7.95, 6.62], [4.19, 0.15, 7.71], [5.43, 6.94, 1.29], [0.54, 8.95, 5.71], [1.32, 7.53, 2.81], [5.21, 9.68, 5.21], [9.65, 5.96, 1.63], [9.34, 8.61, 8.41], [9.62, 1.63, 5.2], [1.6, 6.48, 5.06], [0.11, 3.14, 7.71], [8.22, 9.62, 5.33], [2.08, 4.86, 2.5], [7.12, 4.04, 5.45], [9.29, 3.92, 3.92], [6.86, 1.36, 7.83], [4.09, 1.8, 3.6], [6.59, 2.43, 3.02], [7.31, 6.76, 8.34], [3.79, 1.33, 0.62], [2.18, 3.29, 0.65], [4.19, 5.45, 9.93], [10.4, 9.64, 3.38], [0.08, 0.23, 7.21], [6.49, 9.12, 7.49], [4.3, 2.91, 8.93], [2.8, 9.99, 3.17], [1.93, 9.22, 8.85]], "Si": [[7.66, 1.85, 9.2], [9.36, 4.26, 8.03], [6.39, 8.23, 8.83], [6.08, 5.34, 1.35], [9.26, 9.34, 2.17], [2.21, 1.73, 0.14], [0.04, 2.79, 4.49]]}}, "density": {"method": "The volume that VASP's r²SCAN+rVV10 gave after the learned potential's quench.", "known_error": "It was 4% from the measured density (root mean square) in 45 oxide glasses and dense films.", "g_per_cm3": 3.1}, "thermal_conductivity": {"method": "Calculated by the harmonic theory of Allen and Feldman, in r²SCAN+rVV10 without spin, by our plane-wave PAW DFT code. That relaxed the cell's atoms again at its volume, to 0.003 eV/Å, and found its force constants by perturbation theory, at 500 eV and Γ. They were interpolated to 4×4×4 wavevectors, with the long-ranged forces of the Born charges. A mode's diffusivity sums its couplings to the others by the heat flux, and we gave that sum's delta function a Gaussian's standard deviation of 1.6 meV, which is four spacings of the lower half of the modes. The modes have Bose–Einstein statistics, and the structure is frozen at every temperature. Anharmonicity, the long free paths of sound waves, any electrons' heat and a film's interfaces are left out.", "known_error": "It usually reads low, and it failed its check on films. For about 55 bulk oxide glasses at room temperature, it gave a median 0.8 of the measured value, and 0.65 to 1.1 for eight in ten. About a quarter of those were measured as diffusivities, which we multiplied by our own heat capacities. For 19 oxide and nitride films the median was 0.8 too, but that range was 0.5 to 1.6, and it predicted the changes between one laboratory's films no better than assuming none. In–Zn and In–Ga–Zn oxides read 0.45 to 0.75, and no oxide of Hf or Zr could be checked. Other temperatures are nearly unchecked, and the cold values can be much lower still, as Si₃N₄'s was at 100 K.", "cautions": ["Some of these results are doubtful; see the notes after them."], "at_300_k_w_per_m_k": 1.49, "along_x_y_and_z_at_300_k_w_per_m_k": [1.4, 1.63, 1.43], "by_temperature_w_per_m_k": {"100 K": 0.554, "150 K": 0.897, "200 K": 1.16, "250 K": 1.35, "300 K": 1.49, "400 K": 1.67, "500 K": 1.77, "600 K": 1.84}, "notes_on_the_results": {"cautions": ["In this cell, halving or doubling the Gaussian changes the value at 100 K by 16%."]}}, "dielectric_response": {"method": "Perturbation theory in r²SCAN+rVV10 by our DFT code, on a shifted 2×2×2 mesh, with the ions' part from the harmonic modes at Γ. One soft mode can dominate that part in a cell.", "known_error": "These weren't themselves checked against measurements. In 356 oxide cells both constants were a median 2% above those of a method in VASP, whose static constant erred by about 25% against measured oxides. That one was 1.6 to 1.8 times too high for five of nine films with much La or Zr, and only 0.4 to 0.6 of the four highest measured constants, those of Nb₂O₅, SrTa₂O₆, LaLuO₃ and a bismuth borate.", "electronic_dielectric_constant": 3.54, "static_dielectric_constant": 9.1, "mean_born_charges_e": {"Al": 2.71, "N": -2.34, "O": -2.04, "Si": 3.07}}, "run_times": ["r²SCAN+rVV10 relaxation, perturbation theory with a field and Allen–Feldman sums in our DFT code (104 atoms): 347 s on 16 vCPUs (AMD EPYC)."]}